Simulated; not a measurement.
{"fragment": "Co(PF3)", "formula": "CoPF3", "face": "CoSi₂(111)", "about": "Part of a network of reactions for the thermal atomic layer deposition of CoSi2 on itself. The slab was cut from the crystal at rev-vdW-DF2's lattice (a = 5.349 Å), and is 10.7 Å thick, with its lowest 50% of atoms held and Si outermost. In rev-vdW-DF2 it had the lowest surface energy of 18 endings of 9 low-index faces that aren't polar, each in its smallest cell, at chemical potentials midway between those of the film's equilibria with its two neighbouring solids. In rev-vdW-DF2's tests of this slab with Cl, CO and an adatom, a finer k-mesh than the energies' moved an energy of adsorption by up to 0.02 eV (1.6%), a wider cell (where the site was the same) by 0.01 eV (1.2%), and more held layers by 0.09 eV (7.5%), where the percentages are of those energies' mean size.", "method": "Plane-wave PAW DFT. rev-vdW-DF2 made the structures and vibrations, from starts that learned potentials proposed, and r²SCAN+rVV10, optB88-vdW and RPBE are single points on those structures. optB88-vdW is close kin to rev-vdW-DF2, so their agreement shows little, and RPBE has no dispersion, so it binds large fragments too weakly. A star marks what is adsorbed. Each fragment is alone in its cell on a clean face, where a film that grows is crowded and rough. Energies are electronic, with no zero-point energy unless they say so. The slab is Co36Si72, with its lowest 54 atoms held, in a cell of 1.12 nm² by 27.5 Å, with a dipole correction. Its k-mesh is 2×2 shifted for structures and 3×3 shifted for energies, which are extrapolated from a Gaussian smearing of 0.2 eV. Each energy had a search for lower electronic states. rev-vdW-DF2's also tested for a magnet, and the other methods have spin only where it found one. Free molecules and solids were relaxed in rev-vdW-DF2 too, in cells and meshes of their own, and each method has one cutoff for them and the slab. Atoms count as bonded within 1.22 times the sum of their covalent radii plus 0.1 Å, and hollows of different stacking aren't told apart. Wavenumbers are with the slab held still, so by the reduced mass the stretch of a bond to one of its atoms is too low, by up to about half where that atom is much the lighter.", "search": "The learned potential PET-MAD relaxed 112 starts, which were made by docking it at random sites. It then tried 96 changes to the lowest. Another learned potential relaxed 144 more starts. DFT relaxed 3 of the proposed structures.", "known_errors": ["Against 9 binding energies of H, O and small molecules on Ru, Rh and Ir, derived from measurements, the mean absolute error was 0.33 eV (29% of the mean size) in rev-vdW-DF2, 0.49 (43%) in r²SCAN+rVV10, 0.33 (29%) in optB88-vdW and 0.29 (25%) in RPBE. In rev-vdW-DF2, all of them were too strong. RPBE's error is mostly that of NH₃ and two alkanes, which it binds too weakly or not at all. In rev-vdW-DF2, 7 differences between them of over 0.2 eV (0.61 on average) were 25% off, and 100% had the right sign. So rev-vdW-DF2 missed our pass mark (0.2 eV and 25%, with differences under 50% off and 85% right in sign). Trends between faces are barely tested. No measured case had a halogen, a precursor or a large ligand, or was on Mo or a compound.", "In all 26 whole reactions that were checked against tabulated enthalpies (of metal halides, carbonyls and RuO₄), all four methods put the way from the gaseous precursor to the film too far uphill, by a mean 1.6 to 1.9 eV a molecule (47% to 57% of the mean size). Their spread doesn't show this error, and how it's shared among the steps is unknown.", "A random 75 early fragments were searched again, about three times as hard and from another seed. In rev-vdW-DF2 that found a state over 0.1 eV lower (3% of a mean formation energy) in 6 of them, by at most 0.8 eV. The larger ones among them had had about 50 to 65 starts on PET-MAD, where later ones have 112."], "first_starts_that_became_something_else_on_PET-MAD": {"Co(PF2)* + F*": 22, "Co(PF2)F*": 5, "Co(PF)* + 2 F*": 3, "CoP* + 3 F*": 1}, "formation_energy_eV": {"reaction": "Co(solid) + 3 HF(g) + PH3(g) → Co(PF3)* + 3 H2(g)", "rev-vdW-DF2": -3.41, "r²SCAN+rVV10": -3.55, "optB88-vdW": -3.51, "RPBE": -2.7, "range": "0.85 eV, 26% of their mean size (0.14 eV without RPBE)", "signs": "agree"}, "in_rev-vdW-DF2": {"bonded": "Co to 3 Co and 4 Si", "bonds_to_the_slab_Å": {"Co1–Si(s)": [2.28, 2.29, 2.29, 2.29], "Co1–Co(s)": [2.59, 2.6, 2.6]}, "own_bonds_Å": {"Co1–P3": 2.06, "F2–P3": 1.58, "P3–F4": 1.58, "P3–F5": 1.58}, "bader_charge_e": -0.3, "bader_charges_e": {"Co1": -0.26, "F2": -0.8, "P3": 2.34, "F4": -0.8, "F5": -0.8}, "work_function_eV": {"clean": 5.15, "with_it": 5.39}, "d_band_centre_of_the_bonded_atoms_when_clean_eV": -1.26, "largest_move_of_a_slab_atom_Å": 0.15, "wavenumbers_cm-1": "26 27 28 130 166 166 239 240 341 350 350 501 819 820 822", "structure_Å": "Co1 0.00 0.00 0.74; F2 0.01 1.37 3.58; P3 0.01 0.00 2.79; F4 1.21 -0.69 3.57; F5 -1.17 -0.70 3.58; Si(s) 0.00 0.00 -1.56; Co(s) 0.01 2.17 -0.68; Co(s) 1.89 -1.09 -0.68; Co(s) -1.88 -1.09 -0.68; Si(s) -1.91 1.10 0.15; Si(s) 0.00 -2.21 0.15; Si(s) 1.91 1.11 0.15"}, "run_times": ["a search for a fragment's poses with the learned potential PET-MAD (113 atoms): 894 s on 16 vCPUs (AMD EPYC).", "relaxations with a learned potential, and not DFT (113 atoms): 27 s on one shared H100.", "rev-vdW-DF2 relaxation of a slab, 4 runs (108 to 113 atoms): 32 to 202 s each on 16 vCPUs (AMD EPYC).", "rev-vdW-DF2 single point on a slab, with a search for lower electronic states, 3 runs (108 to 113 atoms): 19 to 1,023 s each on 16 vCPUs (AMD EPYC, Intel Xeon).", "r²SCAN+rVV10 single point on a slab, with a search for lower electronic states, 2 runs (108 to 113 atoms): 115 to 145 s each on 16 vCPUs (AMD EPYC).", "optB88-vdW single point on a slab, with a search for lower electronic states, 2 runs (108 to 113 atoms): 45 to 92 s each on 16 vCPUs (AMD EPYC, Intel Xeon).", "RPBE single point on a slab, with a search for lower electronic states, 2 runs (108 to 113 atoms): 34 to 41 s each on 16 vCPUs (AMD EPYC).", "rev-vdW-DF2 force constants of an adsorbate by finite differences in the DFT code (113 atoms): 408 s on 16 vCPUs (AMD EPYC)."]}